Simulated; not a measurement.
{"formula": "Ag2NbV2S6", "space_group": "P-1", "property": "relaxed structure and formation energy", "method": {"name": "r²SCAN", "program": "dft", "known_error": "On compounds other than oxides and halides in our tests, it missed measured formation enthalpies by 0.06 eV per atom and volumes by 1.6% on average. Its competing phases and elements may have used any of our builds. Put on one zero, their energies agreed within 0.13 meV per atom in nine of ten, but about one magnetic run in fifty ended in another state."}, "notes": ["A learned potential took the relaxation's first steps, and DFT finished it. No distortion of lower symmetry was looked for, except any that an order of spins or orbitals brings, so the crystal may be unstable against one.", "The hull is built from a list of measured and predicted phases of these elements, in the same method. Most of those were relaxed by a learned potential and then loosely by DFT, which in a few left the potential's cell as it was.", "In our tests the cohesive energies of 22 transition metals missed by 0.4 eV per atom on average, and a compound carries its elements' errors in proportion.", "A label such as S1 counts that element's sites, in the structure's order.", "The formation energy is relative to fcc Ag, bcc Nb, bcc V and orthorhombic S₈.", "Our list of phases has no other structure of this formula, so none was compared.", "Its gap is called direct or indirect in the zone of the magnetic cell, which is twice as large as the crystal's primitive cell and folds its bands.", "r²SCAN can choose the wrong magnetic order, or give one to a crystal that really has none."], "caution": "Some of these results are doubtful; see the notes after them.", "values": {"formation_energy_eV_per_atom": -0.892, "energy_above_hull_meV_per_atom": 50, "cohesive_energy_eV_per_atom": 4.46, "band_gap_eV": 0.26, "gap_is_direct": false, "least_direct_gap_eV": 0.42, "density_g_per_cm3": 4.6, "volume_Å3_per_atom": 19.78, "magnetic_order": "antiferromagnetic", "kind_of_order_is_decided_in_this_method": true, "net_moment_μB_per_formula_unit": 0.0, "dimensions_of_bonding": 3, "is_polar": false, "nearest_neighbours_Å": {"V–S": 2.36, "Ag–S": 2.42, "Nb–S": 2.44}, "neighbours": {"Ag": "4 S (3 at 2.42 to 2.64 and 1 at 3.14 Å) and 2 Ag at 2.99 and 3.08 Å [AgS₄, with angles of 74 to 146°]", "Nb": "6 S (2 at 2.44, 2 at 2.47 and 2 at 2.49 Å) [NbS₆ octahedron]", "V": "6 S at 2.36 to 2.55 Å and 1 V at 3.13 Å [VS₆ octahedron, angles 86 to 98°]", "S1": "2 Ag at 2.42 and 3.14 Å, 2 V at 2.44 and 2.48 Å and 1 Nb at 2.47 Å", "S2": "2 V at 2.43 and 2.55 Å, 1 Nb at 2.44 Å and 1 Ag at 2.51 Å", "S3": "2 V at 2.36 and 2.41 Å, 1 Nb at 2.49 Å and 1 Ag at 2.64 Å"}, "shortest_distances_of_other_pairs_Å": {"Nb–V": 3.34, "Ag–V": 3.36}, "lowest_mixture_of_other_formulas": [{"formula": "V5S8", "space_group": "C2/m", "share_of_atoms": 0.419, "formation_energy_eV_per_atom": -1.2, "structure_is_from": "the Materials Project"}, {"formula": "Ag3NbS4", "space_group": "P-43m", "share_of_atoms": 0.235, "formation_energy_eV_per_atom": -0.563, "structure_is_by_analogy": true}, {"formula": "Nb3VS6", "space_group": "P6_322", "share_of_atoms": 0.205, "formation_energy_eV_per_atom": -1.408, "structure_is_from": "the Materials Project"}, {"formula": "Ag2S", "space_group": "Cmcm", "share_of_atoms": 0.141, "formation_energy_eV_per_atom": -0.125, "structure_is_from": "the Materials Project"}], "energy_above_that_mixture_meV_per_atom": 50}, "structure": {"cell": {"a": 5.962, "b": 5.963, "c": 7.341, "alpha": 82.71, "beta": 74.25, "gamma": 60.03}, "sites": [["Ag", "2i", 0.2446, 0.2403, 0.4655], ["Nb", "1a", 0, 0, 0], ["V", "2i", 0.3445, 0.3537, 0.9975], ["S", "2i", 0.0759, 0.334, 0.8013], ["S", "2i", 0.2697, 0.0024, 0.1959], ["S", "2i", 0.4052, 0.6641, 0.7875]], "relaxed_in": "r²SCAN", "before_relaxation": {"source": "a calculated one from the Alexandria database", "space_group": "C2/m", "cell": {"a": 5.712, "b": 10.127, "c": 7.815, "beta": 104.77}, "sites": [["Ag", "4g", 0, 0.1887, 0], ["Nb", "2c", 0, 0, 0.5], ["V", "4h", 0, 0.3659, 0.5], ["S", "4i", 0.4113, 0, 0.711], ["S", "8j", 0.1106, 0.1776, 0.317]]}}, "notes_on_the_results": {"notes": ["The crystal's relaxation began in space group C2/m with 11 atoms in the primitive cell, and didn't keep that symmetry.", "Through its 4 S, Ag shares a face with 1 V, an edge with 1 Ag, and corners with 4 Nb and 5 V. Through its 6 S, Nb shares edges with 6 V, and corners with 8 Ag. Through its 6 S, V shares a face with 1 Ag, edges with 3 Nb and 3 V, and corners with 5 Ag.", "Calculated moments can open a gap as narrow as this crystal's in one that is really a metal, as r²SCAN's do in TaSe₂, though a real gap may also be wider."]}, "run_times": {"relaxation_and_ground_state": ["The learned potential PET-OMat, first guess at the structure, which DFT may not use (11 atoms): 14 s on 4 vCPUs (Intel Xeon).", "r²SCAN single point, 2 runs (11 atoms): 13 s (245 k-points, light settings) and 19 s (45 k-points, spin-polarised) on 4 vCPUs.", "r²SCAN single point, 39 runs (spin-polarised): from 7 s (11 atoms, 240 k-points, light settings) to 47 s (22 atoms, 100 k-points) on 16 vCPUs, summing to 14 min.", "r²SCAN relaxation, 10 runs (spin-polarised): from 17 s (11 atoms, 180 k-points, 5 steps) to 2.6 min (22 atoms, 60 k-points, 19 steps) on 16 vCPUs, summing to 10 min.", "r²SCAN single point with band energies, 4 runs (22 atoms, 100 k-points, spin-polarised): from 26 s (bands at 15 k-points) to 64 s (bands at 150 k-points) on 16 vCPUs (AMD EPYC), summing to 2.9 min.", "Together these used 7.2 vCPU-hours."]}}